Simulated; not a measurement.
{"formula": "Sr2Ga2O5", "space_group": "Pbca", "property": "surface energy and band edges", "of": {"face": "(0 1 0)", "termination": "Sr, with half a plane of Sr at 0.25 Å and O at 0.86 Å beneath it as cut"}, "method": {"name": "r²SCAN on a slab, with HSE06 for the band edges that are marked so", "program": "dft", "known_error": "In our tests on ten faces, ionisation energies were on average 0.4 eV off in HSE06 and 0.8 in r²SCAN, and up to 1.1 and 1.7 too low (MgO), and seven faces' affinities 0.3 and 0.4 eV off on average, and up to 0.9 and 1.2; the surface energy is untested."}, "notes": ["The cut isn't flat, but goes round some atoms.", "The cut breaks 29.1 Sr–O (2.55 to 2.93 Å) bonds per nm², for the two new faces together.", "The slab is bare and stoichiometric. A learned potential (PET-OMat) chose its cut and starting positions, from which r²SCAN relaxed it, with its middle held. A reconstruction may have been missed.", "The remaining notes are on the crystal's structure and ground state.", "The measured crystal that matches it was made under high pressure, and may be only metastable at normal pressure.", "The gap in r²SCAN is typically 20 to 30% too narrow, by our tests."], "caution": "Some of these results are doubtful; see the notes after them.", "structure": {"cell": {"a": 9.647, "b": 10.71, "c": 9.982}, "sites": [["Sr", "8c", 0.0061, 0.2489, 0.0056], ["Sr", "8c", 0.2487, 0.2275, 0.2458], ["Ga", "8c", 0.0378, 0.0303, 0.7361], ["Ga", "8c", 0.2329, 0.5046, 0.9659], ["O", "8c", 0.0106, 0.6925, 0.7334], ["O", "8c", 0.0903, 0.0617, 0.3588], ["O", "8c", 0.1086, 0.5606, 0.3808], ["O", "8c", 0.1927, 0.068, 0.628], ["O", "8c", 0.2434, 0.6742, 0.9869]], "relaxed_in": "r²SCAN", "starting_structure": "a measured one from the Crystallography Open Database", "slab": {"atoms": 144, "thickness_A": 21.4, "surface_cell": {"a": 9.65, "b": 9.98, "gamma": 90.0}}}, "values": {"surface_energy_J_per_m2": 1.13, "ionisation_energy_eV": 3.35, "electron_affinity_eV": -0.4, "ionisation_energy_hse06_eV": 4.06, "electron_affinity_hse06_eV": -0.76, "tensile_surface_stress_averaged_over_directions_N_per_m": -0.2, "outer_atoms_move_out_from_slab_middle_A": {"Sr": -0.28}}, "ground_state": {"method": "r²SCAN", "program": "dft", "energy_above_hull_meV_per_atom": 0, "magnetic_order": "none"}, "notes_on_the_results": {"notes": ["Relaxing moves Sr atoms by up to 1.5 Å, so the values are of a face that has rearranged, and may no longer end as it was cut.", "The surface energy isn't converged with thickness: a thinner slab gives 1.23 J/m².", "The slab's lowest empty level lies 0.9 eV below the crystal's conduction band. It isn't counted as a state of the face, since it is bound by under 0.7 eV, if at all, and so probably spreads into the vacuum."]}, "run_times": {"this_property": ["The learned potential PET-OMat, first guess at the structure, which DFT may not use (72 atoms): 11 s on 4 vCPUs (Intel Xeon).", "The learned potential PET-OMat, screening and relaxations of candidate slabs, 5 runs: from 9 s (at most 128 atoms) to 8.4 min (at most 200 atoms, 6 faces) on 16 vCPUs, summing to 17 min.", "r²SCAN relaxation in a fixed cell, 7 runs (4 k-points, cell with vacuum): from 40 s (72 atoms, 5 steps) to 4.3 min (216 atoms, 8 steps) on 16 vCPUs (AMD EPYC), summing to 15 min.", "r²SCAN single point, 12 runs: from 18 s (72 atoms, 18 k-points) to 3.5 min (216 atoms, 6 k-points, cell with vacuum) on 16 vCPUs (AMD EPYC), summing to 15 min.", "r²SCAN single point with band energies, 4 runs: from 14 s (72 atoms, 8 k-points, bands at 1 k-point) to 8.1 min (216 atoms, 6 k-points, bands at 12 k-points, cell with vacuum) on 16 vCPUs (AMD EPYC), summing to 20 min.", "HSE06 single point (72 atoms, 4 k-points): 30 s on 32 vCPUs (AMD EPYC).", "HSE06 single point, 2 runs (4 k-points, cell with vacuum): 1.7 min (72 atoms) and 7.2 min (144 atoms) on 16 vCPUs (AMD EPYC).", "Together these used 21 vCPU-hours.", "These runs were for 4 cuts of its faces together."]}}